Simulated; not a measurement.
{"material": "amorphous Al₆₂Hf₂₄Sc₁₄ oxide", "nominal_atomic_percent": {"Al": 23.66, "Hf": 9.16, "O": 61.83, "Sc": 5.34}, "how_its_cells_were_made": "The learned potential PET-MAD-S 1.6 cooled 6 melts of about 99 atoms (starting temperature 3700 to 4200 K) at 82 to 93 K/ps, with its pressure corrected to DFT's, to 45% of their starting temperature, and then to 300 K in a few ps. VASP, in r²SCAN+rVV10 without spin, then relaxed each glass's atoms and volume at 0 K. Springs kept the hot anions from pairing. So fast a quench leaves more disorder than a real glass has, and the composition may really crystallise or unmix.", "cell": "Number 1 of 6. One cell's values scatter about the glass's.", "atoms_in_the_cell": {"Al": 23, "Hf": 9, "O": 60, "Sc": 5}, "structure": {"method": "A learned potential's quench, last relaxed in r²SCAN+rVV10 by our DFT code.", "cubic_cell_side_angstrom": 10.368, "positions_angstrom": {"Al": [[6.29, 1.3, 9.22], [4.1, 2.0, 1.16], [6.87, 9.5, 6.81], [4.56, 4.52, 8.47], [1.74, 3.56, 9.87], [1.82, 0.45, 0.38], [8.5, 9.65, 4.02], [5.46, 4.07, 2.93], [6.12, 1.28, 3.37], [2.18, 3.37, 2.56], [4.53, 9.5, 10.16], [9.88, 1.94, 2.28], [0.37, 9.53, 6.25], [8.59, 6.44, 0.62], [5.57, 8.92, 2.92], [6.02, 1.97, 6.48], [2.49, 0.51, 7.76], [1.97, 2.95, 5.6], [9.39, 8.46, 8.73], [3.42, 5.49, 4.54], [3.38, 8.05, 4.17], [7.74, 6.72, 3.53], [9.92, 4.77, 9.17]], "Hf": [[6.38, 4.76, 6.11], [3.47, 0.64, 4.47], [9.09, 1.79, 5.59], [3.61, 8.08, 7.47], [1.68, 6.98, 0.14], [7.27, 3.39, 0.6], [5.13, 6.63, 1.04], [0.7, 9.08, 2.52], [6.34, 7.0, 8.47]], "O": [[2.86, 1.6, 6.39], [8.18, 7.98, 4.69], [3.04, 3.85, 8.82], [2.13, 9.53, 6.59], [5.58, 8.3, 6.91], [8.86, 6.12, 2.31], [9.82, 7.21, 9.93], [8.99, 1.29, 3.68], [0.98, 7.13, 2.17], [0.67, 0.67, 1.75], [2.97, 7.11, 5.61], [8.71, 2.06, 0.98], [5.66, 5.33, 9.64], [4.87, 5.88, 7.29], [9.9, 0.58, 7.06], [6.89, 10.13, 2.91], [2.19, 7.04, 8.42], [7.44, 2.91, 5.96], [6.21, 10.19, 10.13], [5.4, 3.33, 7.4], [9.12, 9.87, 9.77], [10.09, 5.46, 7.6], [2.25, 2.54, 0.86], [6.47, 7.47, 2.64], [5.33, 1.48, 4.97], [7.68, 5.47, 4.77], [7.71, 0.03, 5.53], [4.68, 7.82, 9.42], [7.51, 5.79, 7.37], [0.33, 3.46, 2.53], [3.57, 0.52, 0.36], [5.49, 2.41, 0.04], [6.19, 0.64, 7.58], [0.2, 6.21, 5.07], [6.65, 2.77, 2.67], [7.71, 2.3, 9.09], [1.36, 0.8, 9.08], [4.01, 3.47, 2.2], [2.62, 4.54, 5.93], [6.29, 5.03, 1.73], [9.07, 9.07, 2.32], [3.3, 6.11, 0.69], [7.81, 8.43, 7.91], [4.49, 0.97, 2.69], [4.04, 6.73, 3.3], [4.72, 8.69, 1.4], [2.18, 4.9, 3.43], [1.65, 9.02, 0.58], [3.78, 9.89, 8.45], [0.18, 3.12, 9.08], [5.02, 4.6, 4.55], [4.7, 9.21, 4.43], [7.2, 7.45, 0.1], [0.91, 5.08, 10.33], [0.25, 2.95, 5.68], [8.47, 4.86, 10.19], [10.29, 9.6, 4.57], [10.23, 8.15, 7.19], [2.37, 9.41, 3.67], [2.34, 2.22, 3.97]], "Sc": [[1.4, 5.96, 6.73], [0.29, 5.48, 3.21], [7.75, 9.42, 0.83], [9.6, 1.37, 9.07], [8.96, 6.67, 6.16]]}}, "density": {"method": "The volume that VASP's r²SCAN+rVV10 gave after the learned potential's quench.", "known_error": "It was 4% from the measured density (root mean square) in 45 oxide glasses and dense films.", "g_per_cm3": 5.08}, "thermal_conductivity": {"method": "Calculated by the harmonic theory of Allen and Feldman, in r²SCAN+rVV10 without spin, by our plane-wave PAW DFT code. That relaxed the cell's atoms again at its volume, to 0.003 eV/Å, and found its force constants by perturbation theory, at 500 eV and Γ. They were interpolated to 4×4×4 wavevectors, with the long-ranged forces of the Born charges. A mode's diffusivity sums its couplings to the others by the heat flux, and we gave that sum's delta function a Gaussian's standard deviation of 1.4 meV, which is four spacings of the lower half of the modes. The modes have Bose–Einstein statistics, and the structure is frozen at every temperature. Anharmonicity, the long free paths of sound waves, any electrons' heat and a film's interfaces are left out.", "known_error": "It usually reads low, and it failed its check on films. For about 55 bulk oxide glasses at room temperature, it gave a median 0.8 of the measured value, and 0.65 to 1.1 for eight in ten. About a quarter of those were measured as diffusivities, which we multiplied by our own heat capacities. For 19 oxide and nitride films the median was 0.8 too, but that range was 0.5 to 1.6, and it predicted the changes between one laboratory's films no better than assuming none. In–Zn and In–Ga–Zn oxides read 0.45 to 0.75, and no oxide of Hf or Zr could be checked. Other temperatures are nearly unchecked, and the cold values can be much lower still, as Si₃N₄'s was at 100 K.", "at_300_k_w_per_m_k": 1.03, "along_x_y_and_z_at_300_k_w_per_m_k": [1.03, 1.02, 1.03], "by_temperature_w_per_m_k": {"100 K": 0.418, "150 K": 0.636, "200 K": 0.805, "250 K": 0.932, "300 K": 1.03, "400 K": 1.15, "500 K": 1.22, "600 K": 1.27}}, "dielectric_response": {"method": "Perturbation theory in r²SCAN+rVV10 by our DFT code, on a shifted 2×2×2 mesh, with the ions' part from the harmonic modes at Γ. One soft mode can dominate that part in a cell.", "known_error": "These weren't themselves checked against measurements. In 356 oxide cells both constants were a median 2% above those of a method in VASP, whose static constant erred by about 25% against measured oxides. That one was 1.6 to 1.8 times too high for five of nine films with much La or Zr, and only 0.4 to 0.6 of the four highest measured constants, those of Nb₂O₅, SrTa₂O₆, LaLuO₃ and a bismuth borate.", "electronic_dielectric_constant": 3.42, "static_dielectric_constant": 12.0, "mean_born_charges_e": {"Al": 2.84, "Hf": 4.61, "O": -2.09, "Sc": 3.7}}, "run_times": ["r²SCAN+rVV10 relaxation, perturbation theory with a field and Allen–Feldman sums in our DFT code (97 atoms): 419 s on 16 vCPUs (AMD EPYC)."]}